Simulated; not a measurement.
{"material": "amorphous Si₈₁N₁₉ at 2.563 g/cm³", "family": "covalent amorphous films", "design": {"base": "Si", "second": "N", "second_percent": 19, "third": null, "third_percent": 0, "fourth": null, "fourth_percent": 0, "packing": 103}, "nominal_atomic_percent": {"N": 19.0, "Si": 81.0}, "method": "One cell of this glass, which learned potentials quenched from the melt and DFT then relaxed. One cell's values scatter about the glass's. Springs hindered gas molecules from forming while it was hot, and where there is Si they also hinder any O from bonding to C or H. The density is an input. So fast a quench leaves far more dangling bonds than a real film has, and the composition may really crystallise or unmix. VASP then calculated the cells in r²SCAN+rVV10 at one k-point, without spin. A cell counts as relaxed if no force is over 0.15 eV/Å. A learned potential proposes how the ions follow a strain or a field, and directions in which it slides are pinned. That can leave one cell's modulus a fifth too high. The moduli are Voigt's averages, an upper bound. Neighbours are counted within 0.4 Å of the sum of their covalent radii but not across four-membered rings, and their means are over the atoms other than hydrogen. The mean bond length averages each kind of bond's median, and leaves out bonds to hydrogen. The formation energy is from the elements' crystals and molecules, whose runs had their own cutoff and k-meshes, with no correction. The electrons' responses are plain r²SCAN's. The spectrum is of independent electrons on a finer mesh, with the empty bands raised by HSE06's shift. The index is at 633 nm, from ε∞ in a finite field, with that spectrum's dispersion. A defect's absorption can pull a cell's index below √ε∞.", "check_against_measurements": {"summary": "Against measurements on deposited films, at their measured densities, this method's mean error, and its root-mean-square error in a change, were: Young's modulus 15% high and 31% (9 cases, and 4 with no value); index 31% high and 76% (10 cases, and 7 with no value); dielectric constant κ 4% low and 23% (13 cases, and 1 with no value). Over amorphous materials of all sorts, they were 1% high and 2% for 50 bond lengths, and 1% high and 13% for 53 coordination numbers. The index did no better than predicting no change. No formation energy or thermal conductivity was compared.", "properties": {"Young's modulus": {"bar": "missed, with an error in a change of 31%, against a bar of 22% and 143% for predicting no change", "least_change_taken_as_resolved": "37%"}, "dielectric constant κ": {"bar": "missed, with an error in a change of 23%, against a bar of 15% and 40% for predicting no change", "least_change_taken_as_resolved": "27%"}, "mean bond length": {"bar": "missed, with an error in a change of 2.7% among films, against a bar of 2% and 22% for predicting no change", "least_change_taken_as_resolved": "4%"}, "mean coordination number": {"bar": "missed, with an error in a change of 13% (15% among films), against a bar of 10% and 69% for predicting no change", "least_change_taken_as_resolved": "17%"}}, "failed": {"refractive index": "an error in a change of 76%, against a bar of 3.5% and 18% for predicting no change"}}, "atoms_in_the_cell": {"N": 18, "Si": 79}, "density_g_per_cm3": 2.563, "youngs_modulus_gpa": 146.638, "mean_coordination": 3.835, "mean_bond_length_angstrom": 2.162, "formation_energy_ev_per_atom": -0.137, "pressure_gpa": 2.602, "static_dielectric_constant": 14.648, "refractive_index": 3.836, "bulk_modulus_gpa": 97.825, "shear_modulus_gpa": 58.647, "electronic_dielectric_constant": 12.581, "hse06_gap_between_levels_at_gamma_ev": 0.862, "failures": [], "structure_from_the_learned_potential": {"cubic_cell_side_angstrom": 11.698, "positions_angstrom": {"N": [[8.351, 1.91, 4.452], [8.416, 3.972, 6.476], [4.729, 11.267, 10.847], [7.519, 11.071, 10.064], [9.338, 1.095, 1.915], [6.451, 4.047, 4.508], [5.754, 1.412, 3.531], [9.922, 9.334, 2.83], [10.272, 1.809, 6.463], [0.029, 11.31, 1.887], [4.761, 10.986, 2.006], [6.758, 0.747, 0.812], [7.616, 11.063, 3.231], [11.555, 1.78, 0.171], [10.387, 11.651, 4.27], [7.383, 3.062, 2.104], [8.083, 9.715, 0.711], [10.075, 11.291, 11.27]], "Si": [[9.803, 4.953, 6.962], [4.882, 8.04, 6.582], [10.954, 9.751, 8.535], [11.396, 3.115, 6.808], [8.755, 10.239, 10.947], [11.193, 10.443, 3.283], [8.244, 6.001, 1.579], [8.276, 9.555, 2.404], [11.079, 11.642, 9.836], [6.868, 4.683, 6.066], [8.433, 8.56, 5.719], [11.627, 4.358, 3.153], [6.932, 6.981, 6.553], [2.86, 7.498, 2.741], [6.914, 2.259, 9.483], [1.224, 0.718, 11.02], [10.723, 0.192, 5.978], [4.866, 9.422, 4.752], [8.993, 0.617, 3.537], [3.41, 3.173, 11.538], [5.64, 9.345, 8.339], [9.369, 6.155, 9.104], [2.764, 2.131, 1.885], [6.983, 2.643, 3.708], [5.97, 4.327, 9.302], [6.15, 0.209, 2.35], [8.63, 2.27, 6.146], [4.898, 4.197, 7.294], [6.302, 0.395, 10.844], [5.166, 4.863, 3.607], [0.996, 8.631, 3.63], [4.773, 1.917, 6.806], [8.055, 1.911, 1.035], [4.745, 10.107, 0.494], [0.908, 5.631, 8.803], [6.85, 7.712, 2.365], [1.126, 9.345, 7.304], [1.376, 8.958, 11.334], [10.809, 2.243, 10.197], [3.297, 8.266, 0.628], [3.151, 0.672, 7.95], [1.458, 10.838, 0.97], [3.133, 11.55, 2.381], [1.674, 4.651, 0.285], [0.448, 7.746, 5.69], [2.51, 2.077, 9.682], [2.95, 6.692, 9.198], [7.027, 10.365, 4.964], [9.895, 5.911, 3.239], [0.716, 3.319, 8.894], [10.595, 0.471, 0.94], [7.406, 10.86, 8.301], [4.975, 7.246, 3.691], [1.975, 5.348, 2.48], [9.982, 6.82, 5.429], [6.946, 1.24, 7.4], [1.489, 11.462, 6.387], [11.574, 5.676, 10.927], [9.303, 10.271, 7.065], [4.356, 6.71, 11.006], [11.196, 7.776, 0.06], [8.712, 2.935, 10.776], [1.42, 5.799, 6.383], [7.141, 6.261, 8.782], [9.305, 5.144, 11.242], [1.133, 3.843, 5.096], [3.122, 11.131, 4.654], [10.832, 7.87, 2.373], [2.383, 8.976, 9.246], [3.608, 6.139, 7.047], [4.053, 10.664, 9.303], [6.5, 4.495, 1.639], [0.614, 2.927, 1.366], [6.622, 8.803, 0.374], [3.17, 3.533, 3.758], [5.188, 4.615, 11.428], [4.346, 1.477, 4.588], [6.136, 7.861, 10.05], [9.834, 8.352, 9.953]]}}, "structure_relaxed_by_dft": {"cubic_cell_side_angstrom": 11.698, "positions_angstrom": {"N": [[8.352, 1.91, 4.465], [8.417, 3.976, 6.483], [4.718, 11.288, 10.853], [7.516, 11.066, 10.076], [9.333, 1.086, 1.919], [6.447, 4.043, 4.521], [5.753, 1.417, 3.525], [9.915, 9.337, 2.834], [10.264, 1.795, 6.472], [0.029, 11.321, 1.877], [4.759, 10.988, 1.998], [6.765, 0.752, 0.817], [7.611, 11.06, 3.245], [11.541, 1.793, 0.151], [10.395, 11.646, 4.269], [7.391, 3.073, 2.117], [8.085, 9.71, 0.723], [10.071, 11.289, 11.267]], "Si": [[9.812, 4.966, 6.967], [4.868, 8.051, 6.618], [10.982, 9.725, 8.543], [11.396, 3.113, 6.775], [8.755, 10.234, 10.959], [11.195, 10.444, 3.269], [8.235, 6.013, 1.602], [8.262, 9.549, 2.424], [11.075, 11.644, 9.832], [6.869, 4.699, 6.065], [8.437, 8.57, 5.714], [11.626, 4.392, 3.104], [6.911, 6.994, 6.54], [2.836, 7.513, 2.694], [6.91, 2.262, 9.492], [1.225, 0.727, 10.997], [10.732, 0.181, 5.979], [4.868, 9.383, 4.753], [8.997, 0.618, 3.547], [3.441, 3.137, 11.506], [5.63, 9.336, 8.376], [9.416, 6.164, 9.11], [2.771, 2.122, 1.858], [6.981, 2.641, 3.72], [6.01, 4.347, 9.303], [6.147, 0.21, 2.354], [8.619, 2.268, 6.159], [4.897, 4.185, 7.312], [6.304, 0.407, 10.855], [5.132, 4.822, 3.608], [0.995, 8.634, 3.626], [4.791, 1.896, 6.819], [8.057, 1.923, 1.042], [4.747, 10.107, 0.488], [0.868, 5.631, 8.808], [6.837, 7.718, 2.377], [1.155, 9.325, 7.293], [1.36, 8.993, 11.322], [10.786, 2.252, 10.172], [3.288, 8.289, 0.594], [3.143, 0.667, 7.944], [1.472, 10.865, 0.973], [3.138, 11.547, 2.419], [1.727, 4.65, 0.25], [0.45, 7.732, 5.685], [2.495, 2.088, 9.656], [2.923, 6.671, 9.208], [7.016, 10.406, 4.999], [9.884, 5.904, 3.247], [0.689, 3.318, 8.874], [10.588, 0.477, 0.937], [7.411, 10.851, 8.308], [4.943, 7.224, 3.655], [1.968, 5.363, 2.43], [9.965, 6.825, 5.424], [6.955, 1.231, 7.433], [1.498, 11.452, 6.374], [11.6, 5.673, 10.976], [9.321, 10.258, 7.084], [4.351, 6.698, 11.006], [11.206, 7.779, 0.08], [8.702, 2.954, 10.777], [1.427, 5.778, 6.361], [7.188, 6.278, 8.759], [9.322, 5.154, 11.274], [1.105, 3.836, 5.046], [3.171, 11.124, 4.687], [10.826, 7.868, 2.374], [2.387, 8.972, 9.244], [3.604, 6.128, 7.049], [4.05, 10.678, 9.312], [6.495, 4.502, 1.646], [0.62, 2.95, 1.341], [6.618, 8.805, 0.385], [3.158, 3.491, 3.737], [5.208, 4.597, 11.428], [4.335, 1.504, 4.6], [6.161, 7.846, 10.064], [9.846, 8.356, 9.983]]}}, "run_times": ["melt and quenches on learned NEPs in LAMMPS, and an anneal on PET-MAD-S 1.6, 6 runs (97 to 104 atoms): 3,603 to 4,272 s each on 4 vCPUs (AMD EPYC, Intel Xeon).", "r²SCAN+rVV10 relaxation in VASP, 6 runs (97 to 104 atoms): 481 to 1,480 s each on 16 vCPUs (AMD EPYC).", "r²SCAN response to a field in VASP, with no result, 2 runs: 84 to 4,880 s each on 16 vCPUs (AMD EPYC, Intel Xeon).", "r²SCAN+rVV10 elastic constants in VASP, 6 runs (97 to 104 atoms): 969 to 1,223 s each on 16 vCPUs (AMD EPYC).", "HSE06 levels in VASP, 4 runs (97 to 104 atoms): 96 to 192 s each on 16 vCPUs (AMD EPYC, Intel Xeon).", "r²SCAN optical spectrum in VASP, 4 runs (97 to 104 atoms): 686 to 1,276 s each on 16 vCPUs (AMD EPYC).", "r²SCAN response to a field in VASP, 2 runs (97 atoms): 1,144 to 1,988 s each on 16 vCPUs (AMD EPYC, Intel Xeon).", "r²SCAN+rVV10 force constants in VASP, 2 runs (97 atoms): 832 to 1,114 s each on 16 vCPUs (AMD EPYC)."]}